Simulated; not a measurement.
{"formula": "Rb3KAu2As2", "space_group": "Pm", "property": "Mössbauer parameters", "of": {"nucleus": "197Au"}, "method": {"name": "r²SCAN+rVV10", "program": "dft", "known_error": "Those of linear gold(I) were 11 to 38% too small, and those of square-planar gold(III) up to 1.9 mm/s off, most of all where the measured one is near zero."}, "notes": ["Spin–orbit coupling is left out, which can move the gradients at and beside Au. In our tests it moved some heavy elements' by next to nothing, and Bi's in Bi₂Se₃ by over half.", "The line was fitted to shifts from −1.47 to +2.45 mm/s, so one outside that range may be further off.", "The remaining notes are on the crystal's structure and ground state.", "The gap in r²SCAN+rVV10 is typically 20 to 30% too narrow, by our tests."], "structure": {"cell": {"a": 6.307, "b": 6.302, "c": 6.504, "beta": 106.22}, "sites": [["Rb", "1a", 0, 0, 0], ["Rb", "1a", 0.3486, 0, 0.6633], ["Rb", "1b", 0.0581, 0.5, 0.3458], ["K", "1b", 0.7106, 0.5, 0.6796], ["Au", "2c", 0.5289, 0.2503, 0.1771], ["As", "1a", 0.7772, 0, 0.4328], ["As", "1b", 0.2882, 0.5, 0.9138]], "relaxed_in": "r²SCAN+rVV10", "starting_structure": "a calculated one from the Open Quantum Materials Database"}, "values": {"sites": {"Au": {"isomer_shift_mm_per_s": null, "quadrupole_splitting_mm_per_s": -5.48, "Vzz_1e21_V_per_m2": -51.6, "asymmetry": 0.09, "Vzz_axis": "towards a neighbouring As"}}}, "ground_state": {"method": "r²SCAN+rVV10", "program": "dft", "energy_above_hull_meV_per_atom": 3, "magnetic_order": "none"}, "notes_on_the_results": {"notes": ["The parameters are for atoms at rest. Velocities are for the γ ray of 77.3 keV. The splitting has the sign of eQVzz, for the ground level's tabulated quadrupole moment Q of +547 mb (Stone, IAEA, INDC(NDS)-0833, 2021).", "At Au the isomer shift comes out as +3.70 mm/s.", "By Löwdin's projections in the DFT code, Au's d orbitals hold 9.75 electrons, and dxy + dx²−y² − (dxz + dyz)/2 − dz² is +0.18, with z along the axis of Vzz. These counts move charge from anions to cations, so they compare only between sites with like neighbours, and to about 0.03 electron. A positive imbalance makes Vzz more positive, but uneven p orbitals, which aren't counted, often outweigh it.", "The isomer shift is against a source in Pt, from the density at the nucleus by a straight line that is fitted to the measured shifts of 12 sites. It misses those by nearly a fifth of their range, so the shift isn't given as a value."]}, "run_times": {"this_property": ["r²SCAN+rVV10 single point with electric field gradients (8 atoms, 144 k-points): 23 s on 4 vCPUs (Intel Xeon).", "r²SCAN+rVV10 single point (8 atoms, 144 k-points): 63 s on 4 vCPUs (Intel Xeon).", "Together these used 5.7 vCPU-minutes."]}}